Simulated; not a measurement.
{"formula": "Cu2Ga2Se3S", "space_group": "C2", "property": "point defect", "of": {"defect": "F on Se's site", "site": ["Se", "2a", 0, 0.7396, 0]}, "method": {"name": "HSE06 supercell at one k-point, with the atoms held where r²SCAN left them after a search in PBEsol, and corrected for its size", "program": "VASP 6.6.1, with our DFT code for the band gap and the permittivities, and pydefect 0.10.1 for the correction", "known_error": "Twenty donors' levels were 0.13 eV from measured ones on average, but the eight deeper than 0.1 eV were 0.3 off and the worst 1.2."}, "notes": ["Charges from +1 to −1 were calculated, in a supercell of 48 atoms whose images lie 10.3 Å apart. There, at one mean-value k-point, away from Γ, VASP relaxed nine defect structures with PBEsol, and then, with r²SCAN, the best at each charge that the defect held. A relaxation stops, often at its first step in the second functional, once it is predicted to gain under 4 meV more in the first or 8 meV in the second, and that gain is counted. One that runs out of steps may have up to 50 meV left. The size correction (after Kumagai and Oba) uses a static permittivity of 11.0 to 11.8 by axis. Of two sites it is on the one that is lowest at a charge of +1, by 0.05 eV in PBEsol. Its other charges were started only there, and on another site its levels may differ.", "Only the nearest neighbours are listed, so longer bonds may be left out.", "The remaining notes are on the crystal's structure and ground state.", "r²SCAN puts Cu's and Ag's filled d levels too high, so such a compound's gap is typically 0.6 to 1.1 eV too narrow, and can close."], "structure": {"cell": {"a": 12.236, "b": 5.542, "c": 5.526, "beta": 116.53}, "sites": [["Cu", "4c", 0.1177, 0, 0.8518], ["Ga", "4c", 0.1232, 0.4804, 0.3787], ["Se", "2a", 0, 0.7396, 0], ["Se", "4c", 0.2502, 0.735, 0.7568], ["S", "2b", 0, 0.2409, 0.5]], "relaxed_in": "r²SCAN", "starting_structure": "a calculated one from the Open Quantum Materials Database"}, "values": {"host_band_gap_eV": 1.54, "stable_charges": [1, -1], "transition_levels": [{"charges": "+1/-1", "above_valence_band_eV": 1.14, "below_conduction_band_eV": 0.4}]}, "ground_state": {"method": "r²SCAN", "program": "our DFT code", "energy_above_hull_meV_per_atom": 4, "magnetic_order": "none"}, "notes_on_the_results": {"notes": ["VASP then ran HSE06 on three of the defect's structures and on the perfect cell, with the atoms held. Those are the states that were stable in r²SCAN or might become so, and the hybrid hasn't tested any other charge. The valence-band top is the perfect cell's highest level, moved by r²SCAN's step from its k-point to the true top, and the gap of 1.5 eV is HSE06's by our DFT code.", "As the Fermi level rises through the gap, the defect's charge goes from +1 to −1. (+1/−1) lies 1.14 eV above the valence-band top and 0.40 eV below the conduction-band bottom. It takes more than one electron at once (negative U), and there the charge 0 lies 0.38 eV higher by a hydrogen-like estimate.", "Counting from the valence-band top, the study from r²SCAN's energies, in the same gap, has (+1/−1) at 1.10 eV.", "At a charge of +1, it has 2 Ga at 2.00 Å, where Se had 2 Cu at 2.43 Å and 2 Ga at 2.43 Å (of which 2 Cu are now 3.59 Å away), and lies 0.9 Å off the site. At a charge of −1, it has 1 Ga at 1.86 Å and 1 Cu at 2.36 Å, where Se had 2 Cu at 2.43 Å and 2 Ga at 2.43 Å (of which 1 Cu is now 3.14 Å away and 1 Ga is now 2.64 Å away), and lies 1.1 Å off the site, and one Ga atom has moved 1.0 Å towards the defect's site."]}, "run_times": {"this_property": ["Our DFT code, r²SCAN single point (8 atoms, 60 k-points): 14 s on 4 vCPUs (AMD EPYC).", "Our DFT code, HSE06 single point (8 atoms, 5×5×5 k-mesh): 1.7 min on 16 vCPUs (AMD EPYC).", "Our DFT code, r²SCAN single point with band energies (8 atoms, 135 k-points, bands at 4 k-points): 16 s on 4 vCPUs (AMD EPYC).", "Our DFT code, r²SCAN DFPT Γ-point phonons, permittivity and Born charges with their ground state (8 atoms, 245 k-points, further k-points of its own for the field's response): 2.4 min on 16 vCPUs (AMD EPYC).", "pydefect, finite-size charge corrections, 11 runs: 1 to 3 s each on 4 vCPUs (AMD EPYC), summing to 29 s.", "Its runs, timed or not, include those on the perfect crystal, and the semilocal search for the defect's structures."]}}